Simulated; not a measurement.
{"film": "amorphous In–Ga–Zn oxide (In:Ga:Zn = 2:3:1)", "defect": "an oxygen vacancy", "method": "Plane-wave PAW DFT in VASP 6.6.1, with the potentials In_d, Ga_d_GW, Zn, O and H, at 450 eV, in a periodic amorphous cell of about 72 metal atoms, made self-consistent at the one k-point (¼, ¼, ¼). Each run begins with a rough one in PBEsol, which in a charged cell gives a BRMIX warning, as it starts from neutral atoms. Every run is a single point at a structure that r²SCAN relaxed in our DFT code, in a cell that a learned potential had quenched. A defect's structure is a minimum from a search about one site. It needn't be the lowest there, nor its charge the stable one. The cell has one defect for about 100 O, and a uniform background cancels any charge. Its O are matched to the perfect film's by the least movement, which also names any vacant site, and a distance from the defect is from the nearest of that site and its H. r²SCAN and LAK are meta-GGAs, and HSE06 is a screened hybrid. A quadrupole coupling, as NMR sees it, is C_Q = eQV_zz/h, where V_zz is the largest principal value in size of the electric field gradient at the nucleus, with the atoms at rest and no spin. η is that tensor's asymmetry, from 0 to 1, and near 1 the sign of C_Q means little. Q is 2.85783 for ²H, −25.58 for ¹⁷O, 772 for ¹¹⁵In, 107 for ⁷¹Ga and 122 for ⁶⁷Zn, in mb (Pyykkö, Mol. Phys. 116, 1328, 2018), the last good to 8%. The cores are frozen, so their polarisation is left out. The atoms described are any H, any hydroxyl's O, the nearest metal to any H on metal and, where electrons are trapped, the nearby metal or pair of metals whose spheres gain most s electrons in r²SCAN. Beside an H, those must also match the metals that hold the electrons in our DFT code. If that leaves no O or no metal, the most changed one is added, which is that within 4 Å whose 1s level the defect moves most, up or down. In, Ga and Zn count as bonded to O within 2.65, 2.35 and 2.5 Å, and to H within 2.45, 2.2 and 2.25, and H to O within 1.3.", "film's_making": "The film is modelled by 8 cubic, periodic and stoichiometric cells of 174 atoms, with no surface and no hydrogen of their own. A learned potential cooled each from a melt, at 10 K/ps from 1,900 to 700 K, at no pressure. r²SCAN relaxed the cells to zero pressure, though a cube keeps a shear stress of about 1 GPa, and aged them: it put a vacancy (neutral, and +2) or a proton at each O, or a hydride beside each metal atom, relaxed, undid that and relaxed again, and kept any form that was over 0.04 eV lower with no O–O or metal–metal bond. A wider search can still find lower ones. A sputtered or ALD film isn't made so, and its structure may differ.", "known_errors": "Against PySCF's r²SCAN with all electrons in 11 small molecules, the gradients at In, Ga and Zn were on average 10 to 12% too small with the usual potentials, and 2 to 4% with semicore ones, which free the next s and p shells. With either they were about 4% too small at O, and 3% too large at H. In four cells of amorphous InGaZnO₄, semicore potentials raised In's by 10%, Ga's by 9% and Zn's by 4%. No value here is corrected for that. In five defects' cells with the usual potentials, a cutoff of 600 eV or four k-points moved an element's in r²SCAN by under 1% on average. No larger cell was tried, and no second code has repeated a film.", "lab_check": "Against seven measured couplings of Zn, Ga and O in crystalline oxides and hydroxides, r²SCAN's median miss was 20%, which misses our bar of 15%, LAK's 20% and HSE06's 18%. r²SCAN's were 20 to 26% too small at three Ga, 43% at the one Zn, and up to 17% too large at three O. With semicore potentials, which we tried afterwards, its median miss was 18%. We found none at In or H, or in a film.", "series": "Quadrupole couplings: oxygen vacancies in amorphous In–Ga–Zn oxide (In:Ga:Zn = 2:3:1)", "cell": {"name": "cell 5, site 122", "atoms_with_no_defect": "In24 Ga36 Zn12 O102", "side_Å": 12.95, "film's_density_g/cm³": 5.81}, "charge": "0", "metals_about_the_vacant_site_in_the_perfect_film": "InGa2", "atoms_within_4_Å_of_the_defect_or_described_below,_by_their_numbers_in_this_cell,_xyz_in_Å": "the vacant site: 0.00 0.00 0.00; Ga 33: 0.94 0.08 1.40; Ga 28: 1.43 -0.41 -0.93; In 4: -2.60 0.19 -0.22; O 76: -0.04 -1.14 2.48; O 171: 0.70 1.81 2.24; O 166: -2.16 0.97 1.80; O 152: 1.45 0.51 -2.55; O 134: 1.26 -2.28 -1.46; O 164: -1.90 2.27 -0.52; O 122: -2.42 -1.63 0.87; O 124: 2.43 1.90 -0.27; In 20: -1.05 2.72 1.37; O 114: 2.72 -0.22 1.78; Zn 61: -1.94 -0.89 2.73; Ga 57: 0.18 -2.86 2.00; O 86: 3.28 -0.84 -0.93; O 88: -2.84 -0.73 -2.08; Ga 25: -0.14 -2.74 -2.53; Ga 36: 0.20 0.30 -3.88; Ga 56: -2.18 -3.23 -0.03; Zn 60: 1.99 3.23 0.96; O 168: 0.30 3.92 0.25; In 22: -0.91 3.20 -2.13", "nuclei": [{"nucleus": "¹⁷O of atom 114", "is": "the most changed O within 4 Å", "neighbours_(and_how_many_O_each_metal_has)": "Ga at 1.81 Å (4 O), Ga at 1.85 Å (3 O), In at 2.24 Å (6 O)", "from_the_defect_Å": 3.26, "in_the_perfect_film": "Ga at 1.82 Å (4 O), Ga at 1.83 Å (4 O), In at 2.32 Å (6 O)", "moved_from_there_Å": 0.34, "in_the_perfect_film_in_r²SCAN": {"C_Q_MHz": 5.63, "η": 0.56}, "C_Q_MHz": {"r²SCAN": 5.65, "LAK": 5.31, "HSE06": 5.86}, "η": {"r²SCAN": 0.44, "LAK": 0.45, "HSE06": 0.43}}, {"nucleus": "⁷¹Ga of atom 28", "is": "a metal with a share of the trapped electrons", "neighbours": "O at 1.87, 1.90 and 1.94 Å; nearest metal Ga at 2.44 Å", "from_the_defect_Å": 1.76, "in_the_perfect_film": "O at 1.84, 1.86, 1.88 and 1.94 Å; nearest metal Ga at 2.84 Å", "moved_from_there_Å": 0.17, "s_electrons_gained_in_r²SCAN": 0.11, "in_the_perfect_film_in_r²SCAN": {"C_Q_MHz": 22.1, "η": 0.79}, "C_Q_MHz": {"r²SCAN": -23.4, "LAK": -24.9, "HSE06": -24.5}, "η": {"r²SCAN": 0.79, "LAK": 0.76, "HSE06": 0.77}}, {"nucleus": "⁷¹Ga of atom 33", "is": "a metal with a share of the trapped electrons", "neighbours": "O at 1.85, 1.90 and 1.93 Å; nearest metal Ga at 2.44 Å", "from_the_defect_Å": 1.69, "in_the_perfect_film": "O at 1.82, 1.85, 1.87 and 1.87 Å; nearest metal Ga at 2.92 Å", "moved_from_there_Å": 0.37, "s_electrons_gained_in_r²SCAN": 0.09, "in_the_perfect_film_in_r²SCAN": {"C_Q_MHz": 7.4, "η": 0.45}, "C_Q_MHz": {"r²SCAN": -13.2, "LAK": -14.5, "HSE06": -14.1}, "η": {"r²SCAN": 0.85, "LAK": 0.77, "HSE06": 0.81}}], "other_atoms_within_4_Å": {"columns": "the atom (and its neighbours), its distance from the defect in Å, C_Q in MHz in the perfect film in r²SCAN, the same here in r²SCAN, LAK and HSE06, and η here in r²SCAN", "rows": ["In 4 (5 O, was 6 O) 2.62 225 341 337 360 0.26", "O 76 (Ga2Zn) 2.73 5.30 5.38 5.14 5.53 0.41", "O 171 (InGa2Zn) 2.96 2.92 3.07 2.89 3.20 0.64", "O 166 (In3Zn) 2.97 2.67 2.27 2.10 2.41 0.44", "O 152 (InGa2) 2.98 3.78 4.19 3.90 4.41 0.44", "O 134 (Ga3) 2.98 4.28 4.46 4.12 4.63 0.65", "O 164 (In4) 3.00 -1.45 1.39 1.40 1.38 0.42", "O 122 (In2GaZn) 3.04 3.51 3.85 3.68 3.93 0.70", "O 124 (In2Zn) 3.09 2.67 3.18 2.99 3.32 0.51", "In 20 (5 O) 3.22 150 131 129 137 0.63", "Zn 61 (5 O) 3.46 -21.5 -23.9 -24.2 -24.7 0.28", "Ga 57 (4 O) 3.49 26.1 27.1 27.2 28.3 0.62", "O 86 (InGa2) 3.51 4.87 4.69 4.37 4.92 0.80", "O 88 (InGaZn) 3.60 4.68 4.75 4.47 4.94 0.87", "Ga 25 (4 O) 3.73 15.6 16.0 16.1 16.5 0.50", "Ga 36 (4 O) 3.90 -9.0 -8.9 -8.8 -9.1 0.55", "Ga 56 (4 O) 3.90 10.8 13.4 13.4 13.9 0.58", "Zn 60 (4 O) 3.91 37.4 37.8 38.4 38.6 0.67", "O 168 (InGaZn) 3.94 -4.17 -3.95 -3.73 -4.15 0.88", "In 22 (5 O) 3.95 -258 -248 -246 -261 0.75"]}, "run_times": ["r²SCAN ground state, with core levels and field gradients, in VASP, 2 runs (173 to 174 atoms): 768 to 853 s each on 16 vCPUs (AMD EPYC, Intel Xeon).", "LAK ground state, with core levels and field gradients, in VASP (173 atoms): 918 s on 16 vCPUs (AMD EPYC).", "HSE06 ground state, with core levels and field gradients, in VASP (173 atoms): 3,079 s on 16 vCPUs (Intel Xeon)."]}